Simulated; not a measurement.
{"formula": "Au3GeSb2", "space_group": "I4/mmm", "property": "Mössbauer parameters", "of": {"nucleus": "197Au"}, "method": {"name": "r²SCAN", "program": "dft", "known_error": "Those of linear gold(I) were 11 to 38% too small, and those of square-planar gold(III) up to 1.9 mm/s off, most of all where the measured one is near zero."}, "notes": ["Spin–orbit coupling is left out, which can move the gradients at and beside Au and Sb. In our tests it moved some heavy elements' by next to nothing, and Bi's in Bi₂Se₃ by over half.", "The line was fitted to shifts from −1.47 to +2.45 mm/s, so one outside that range may be further off."], "structure": {"cell": {"a": 3.962, "c": 16.971}, "sites": [["Au", "2a", 0, 0, 0], ["Au", "4e", 0, 0, 0.3352], ["Ge", "2b", 0, 0, 0.5], ["Sb", "4e", 0, 0, 0.1604]], "relaxed_in": "r²SCAN", "starting_structure": "a calculated one from the Alexandria database"}, "values": {"sites": {"Au1": {"isomer_shift_mm_per_s": null, "quadrupole_splitting_mm_per_s": -2.06, "Vzz_1e21_V_per_m2": -19.4, "asymmetry": 0.0, "Vzz_axis": "along c (towards a neighbouring Sb)"}, "Au2": {"isomer_shift_mm_per_s": null, "quadrupole_splitting_mm_per_s": 0.74, "Vzz_1e21_V_per_m2": 6.95, "asymmetry": 0.02, "Vzz_axis": "along c (along its bonds to Ge and Sb)"}}}, "ground_state": {"method": "r²SCAN", "program": "dft", "energy_above_hull_meV_per_atom": 92, "magnetic_order": "none"}, "notes_on_the_results": {"notes": ["The parameters are for atoms at rest. Velocities are for the γ ray of 77.3 keV. The splitting has the sign of eQVzz, for the ground level's tabulated quadrupole moment Q of +547 mb (Stone, IAEA, INDC(NDS)-0833, 2021). A site's number counts its element's sites in the structure's order.", "At Au1 the isomer shift comes out as +4.30 mm/s.", "At Au2 the isomer shift comes out as +3.99 mm/s.", "By Löwdin's projections in the DFT code, Au1's d orbitals hold 9.56 electrons, and dxy + dx²−y² − (dxz + dyz)/2 − dz² is +0.04, with z along the axis of Vzz; Au2's d orbitals hold 9.61 electrons, and dxy + dx²−y² − (dxz + dyz)/2 − dz² is −0.04, with z along the axis of Vzz. These counts move charge from anions to cations, so they compare only between sites with like neighbours, and to about 0.03 electron. A positive imbalance makes Vzz more positive, but uneven p orbitals, which aren't counted, often outweigh it.", "The isomer shift is against a source in Pt, from the density at the nucleus by a straight line that is fitted to the measured shifts of 12 sites. It misses those by nearly a fifth of their range, so the shift isn't given as a value.", "The remaining notes are on the crystal's structure and ground state.", "The crystal's relaxation began in space group C2/m with 6 atoms in the primitive cell, and ended within 0.03 Å of the higher symmetry of space group I4/mmm."]}, "run_times": {"this_property": ["r²SCAN single point with electric field gradients (6 atoms, 3,087 k-points): 43 s on 16 vCPUs (Intel Xeon).", "r²SCAN single point with electric field gradients on a coarser k-mesh as a check (6 atoms, 1,440 k-points): 2.7 min on 4 vCPUs (Intel Xeon).", "r²SCAN single point (6 atoms, 648 k-points): 38 s on 4 vCPUs (AMD EPYC).", "Together these used 25 vCPU-minutes."]}}